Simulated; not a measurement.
{"formula": "ScRhPdAl", "space_group": "F-43m", "property": "optical response and colour of a metal", "method": {"name": "r²SCAN", "program": "dft", "known_error": "In our tests on 21 metals, its reflectance near 633 nm missed the measured one by 4 percentage points in the median, but by 19 to 28 in copper, TiN and AuAl₂, and in an earlier test by 38 in VN."}, "notes": ["The spectrum is that of independent particles, without local fields or spin–orbit coupling. The free electrons' damping isn't calculated, but taken as 0.1 eV. The transitions between bands are smeared by 0.1 eV, and their lifetimes, which would smooth peaks and dips, are left out.", "A reflectance is a flat surface's at normal incidence, and the colour is that of its mirror reflection in daylight. They and ε are means over polarisations. The film is free-standing and has that mean ε, and the sunlight is AM1.5G. The sphere is far smaller than the wavelength, and a value for a range is a mean over photon energy. The dip is the lowest clear local minimum from 390 to 750 nm, and its place is only rough.", "The lowest plasmon is taken as the first energy at which ε₁ rises through zero with an ε₂ under 2, or under 5 if that zero is sharp. The strongest peak of energy loss can lie far higher. Over 8 eV ε₁ often grazes zero, so the plasmon can be many eV wide, and another zero could have counted. Its energy hasn't been tested against measurement."], "structure": {"cell": {"a": 6.265}, "sites": [["Sc", "4a", 0, 0, 0], ["Rh", "4c", 0.25, 0.25, 0.25], ["Pd", "4d", 0.75, 0.75, 0.75], ["Al", "4b", 0.5, 0.5, 0.5]], "relaxed_in": "r²SCAN", "starting_structure": "a calculated one from the Alexandria database"}, "values": {"unscreened_plasma_energy_of_free_electrons_eV": 5.61, "lowest_plasmon_eV": 13.76, "interband_onset_eV": null, "reflectance_percent": {"450 nm": 38, "550 nm": 33, "633 nm": 52, "650 nm": 55}, "permittivity_at_633_nm": {"ε1": -3.9, "ε2": 9.1}, "dip_in_reflectance": {"wavelength_nm": 540, "reflectance_percent": 32}, "interband_ε2": {"0.5 eV": 55, "0.75 eV": 13, "1 eV": 13, "1.25 eV": 18, "1.5 eV": 16, "2 eV": 8.2, "3 eV": 10, "5 eV": 13}, "plasmonic_quality_−ε1/ε2_at_633_nm": 0.44, "colour_CIELAB": {"L*": 68, "a*": 13, "b*": -1, "C*": 13}, "sunlight_absorbed_by_an_opaque_piece_percent": 43, "daylight_through_a_10_nm_film_percent": 46, "absorption_of_a_small_sphere_in_water_um2_per_um3": {"400 to 700 nm": 21, "700 to 1350 nm": 7.5}, "mean_interband_ε2_from_800_to_2500_nm": 18}, "ground_state": {"method": "r²SCAN", "program": "dft", "energy_above_hull_meV_per_atom": 46, "magnetic_order": "none"}, "notes_on_the_results": {"notes": ["The mean ε₁ first rises through zero at 2.16 eV, but with an ε₂ of 7.2 that is too damped to count as a plasmon. The lowest zero that is sharp, or has little loss, is the plasmon at 13.76 eV.", "Up to 8 eV, the mean ε₂ of the transitions between bands has local peaks of 18 at 1.2 eV, 12 at 3.9 eV and 13 at 5.0 eV. It is already over 1 at 0.3 eV, the lowest energy that is looked at, so no onset is given. A clear window, in which it stays under 1 just above the plasmon, is looked for only where the plasmon lies under 5 eV.", "Between 0.5 and 5 eV, a small sphere of it in water absorbs with its most prominent peak at 2.09 eV, where its cross-section for each volume is 27 μm² per μm³ and ε is −1.5 + 7.6i. By 5 eV that cross-section has risen further, to 36. The sphere's plasmon needs ε₁ near −3.5 and a small ε₂."]}, "run_times": {"this_property": ["r²SCAN single point with independent-particle optics (4 atoms, 1,024 k-points, 61 bands, k·p interpolation between the k-points): 30 s on 4 vCPUs (AMD EPYC)."]}}